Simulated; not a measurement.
{"series": "Ions by the loss of H from M(O)H, in the gas", "what_changes": "the central atom, M", "about": "These values are gathered from the members' own records, and the series may have further members that aren't given here. A pair of members is compared in the methods that have both. The methods disagree on it if two put it in opposite orders, each by more than any stated margin, and it's otherwise too close to tell if one is within that margin. Signs are counted likewise. A percentage is null where the mean size is within the margin. Agreement between methods doesn't show that they're right.", "quantities": [{"quantity": "the threshold at 0 K of dissociative attachment, with the electron on what is lost, in eV", "methods_and_checks": ["A threshold is the least energy that an electron has to bring for the parts at rest, with no barrier or resonance calculated, and a negative one means that the step gives out energy. Single points in PySCF, in a triple-zeta basis with diffuse functions (quadruple zeta for CCSD(T)), on ωB97X-D3(BJ) structures, with a shared spin–orbit shift and, unless the value is vertical, zero-point energy. A member may never have been made. Each ion has the lowest form that any start reached. Other isomers weren't searched for, and may lie lower. Thresholds of attachment aren't checked against measurements."], "members": [{"member": "e⁻ + Ti(O)H → TiO + H⁻", "ωB97M-V": 1.9, "PBE0-D3(BJ)": 1.8, "r²SCAN-D4": 1.7, "B2GP-PLYP-D3(BJ)": 1.91, "CCSD(T)": 1.82}, {"member": "e⁻ + Zr(O)H → ZrO + H⁻", "note": "The methods disagree on the spin of ZrO: the triplet is lower in PBE0-D3(BJ) and r²SCAN-D4, by up to 0.09 eV. The relaxed ZrO is taken as the singlet in every method. In ωB97M-V, ZrO is a mixture of spins (⟨S²⟩ is 0.49, against 0.00 for a pure singlet), and no energy is corrected for that.", "ωB97M-V": 2.0, "PBE0-D3(BJ)": 2.18, "r²SCAN-D4": 2.13, "B2GP-PLYP-D3(BJ)": 2.19, "CCSD(T)": 1.97}, {"member": "e⁻ + Hf(O)H → HfO + H⁻", "ωB97M-V": 1.4, "PBE0-D3(BJ)": 1.74, "r²SCAN-D4": 1.99, "B2GP-PLYP-D3(BJ)": 1.61, "CCSD(T)": 1.36}, {"member": "e⁻ + V(O)H → VO + H⁻", "ωB97M-V": 1.84, "PBE0-D3(BJ)": 1.72, "r²SCAN-D4": 1.72, "B2GP-PLYP-D3(BJ)": 1.88, "CCSD(T)": 1.79}, {"member": "e⁻ + Nb(O)H → NbO + H⁻", "ωB97M-V": 2.02, "PBE0-D3(BJ)": 2.0, "r²SCAN-D4": 1.99, "B2GP-PLYP-D3(BJ)": 2.15, "CCSD(T)": 1.98}, {"member": "e⁻ + Ta(O)H → TaO + H⁻", "note": "The singlet of Ta(O)H lies too close to its triplet to be sure of its spin.", "ωB97M-V": 1.69, "PBE0-D3(BJ)": 2.08, "r²SCAN-D4": 2.07, "B2GP-PLYP-D3(BJ)": 1.88, "CCSD(T)": 1.64}, {"member": "e⁻ + Mo(O)H → MoO + H⁻", "ωB97M-V": 2.24, "PBE0-D3(BJ)": 2.25, "r²SCAN-D4": 2.21, "B2GP-PLYP-D3(BJ)": 2.42, "CCSD(T)": 2.25}, {"member": "e⁻ + W(O)H → WO + H⁻", "note": "The methods disagree on the spin of WO: the singlet is lower in r²SCAN-D4, by up to 0.03 eV. The relaxed WO is taken as the triplet in every method.", "ωB97M-V": 1.9, "PBE0-D3(BJ)": 2.28, "r²SCAN-D4": 2.41, "B2GP-PLYP-D3(BJ)": 2.08, "CCSD(T)": 1.85}, {"member": "e⁻ + Re(O)H → ReO + H⁻", "note": "The methods disagree on the spin of Re(O)H: the quintet is lower in PBE0-D3(BJ) and r²SCAN-D4, by up to 0.09 eV. The relaxed Re(O)H is taken as the triplet in every method. The methods disagree on the spin of ReO: the doublet is lower in r²SCAN-D4, by up to 0.04 eV. The relaxed ReO is taken as the quartet in every method. Its own record has more doubts.", "ωB97M-V": 2.33, "PBE0-D3(BJ)": 2.51, "r²SCAN-D4": 2.56, "B2GP-PLYP-D3(BJ)": 2.59, "CCSD(T)": 2.33}, {"member": "e⁻ + Ru(O)H → RuO + H⁻", "ωB97M-V": 2.02, "PBE0-D3(BJ)": 2.1, "r²SCAN-D4": 2.13, "B2GP-PLYP-D3(BJ)": 2.17, "CCSD(T)": 2.05}, {"member": "e⁻ + Co(O)H → CoO + H⁻", "note": "The double hybrid lies 0.72 eV outside the other functionals' range for this value. Either side may be wrong, as where one determinant describes a species badly. In the reference determinant of B2GP-PLYP-D3(BJ), CoO is a mixture of spins (⟨S²⟩ is 4.24, against 3.75 for a pure quartet), which makes B2GP-PLYP-D3(BJ) less sure.", "ωB97M-V": 1.66, "PBE0-D3(BJ)": 1.88, "r²SCAN-D4": 1.86, "B2GP-PLYP-D3(BJ)": 2.61, "CCSD(T)": 1.77}, {"member": "e⁻ + Rh(O)H → RhO + H⁻", "ωB97M-V": 1.69, "PBE0-D3(BJ)": 1.86, "r²SCAN-D4": 2.02, "B2GP-PLYP-D3(BJ)": 1.97, "CCSD(T)": 1.87}, {"member": "e⁻ + Ir(O)H → IrO + H⁻", "note": "The methods disagree on the spin of IrO: the doublet is lower in r²SCAN-D4, by up to 0.04 eV. The relaxed IrO is taken as the quartet in every method.", "ωB97M-V": 2.21, "PBE0-D3(BJ)": 2.42, "r²SCAN-D4": 2.65, "B2GP-PLYP-D3(BJ)": 2.49, "CCSD(T)": 2.41}, {"member": "e⁻ + Ni(O)H → NiO + H⁻", "note": "The methods disagree on the spin of Ni(O)H: the doublet is lower in r²SCAN-D4, by up to 0.20 eV. The relaxed Ni(O)H is taken as the quartet in every method. In the reference determinant of B2GP-PLYP-D3(BJ), NiO is a mixture of spins (⟨S²⟩ is 2.47, against 2.00 for a pure triplet), which makes B2GP-PLYP-D3(BJ) less sure.", "ωB97M-V": 1.41, "r²SCAN-D4": 1.37, "B2GP-PLYP-D3(BJ)": 1.88, "CCSD(T)": 1.08}, {"member": "e⁻ + B(O)H → BO + H⁻", "ωB97M-V": 4.09, "PBE0-D3(BJ)": 4.04, "r²SCAN-D4": 3.88, "B2GP-PLYP-D3(BJ)": 4.21, "CCSD(T)": 4.02}, {"member": "e⁻ + Al(O)H → AlO + H⁻", "ωB97M-V": 2.34, "PBE0-D3(BJ)": 2.33, "r²SCAN-D4": 2.28, "B2GP-PLYP-D3(BJ)": 2.7, "CCSD(T)": 2.44}, {"member": "e⁻ + Ga(O)H → GaO + H⁻", "ωB97M-V": 2.17, "PBE0-D3(BJ)": 2.26, "r²SCAN-D4": 2.26, "B2GP-PLYP-D3(BJ)": 2.66, "CCSD(T)": 2.36}, {"member": "e⁻ + In(O)H → InO + H⁻", "ωB97M-V": 1.6, "PBE0-D3(BJ)": 1.73, "r²SCAN-D4": 1.85, "B2GP-PLYP-D3(BJ)": 2.0, "CCSD(T)": 1.86}, {"member": "e⁻ + HCO → CO + H⁻", "ωB97M-V": -0.15, "PBE0-D3(BJ)": 0.28, "r²SCAN-D4": 0.26, "B2GP-PLYP-D3(BJ)": 0.16, "CCSD(T)": -0.13}, {"member": "e⁻ + Si(O)H → SiO + H⁻", "ωB97M-V": 0.05, "PBE0-D3(BJ)": 0.46, "r²SCAN-D4": 0.51, "B2GP-PLYP-D3(BJ)": 0.39, "CCSD(T)": 0.16}, {"member": "e⁻ + Ge(O)H → GeO + H⁻", "ωB97M-V": -0.16, "PBE0-D3(BJ)": 0.16, "r²SCAN-D4": 0.18, "B2GP-PLYP-D3(BJ)": -0.1, "CCSD(T)": -0.15}, {"member": "e⁻ + Sn(O)H → SnO + H⁻", "ωB97M-V": 0.07, "PBE0-D3(BJ)": 0.3, "r²SCAN-D4": 0.26, "B2GP-PLYP-D3(BJ)": -0.15, "CCSD(T)": -0.13}, {"member": "e⁻ + HNO → NO + H⁻", "ωB97M-V": 1.22, "PBE0-D3(BJ)": 1.29, "r²SCAN-D4": 1.2, "B2GP-PLYP-D3(BJ)": 1.33, "CCSD(T)": 1.28}, {"member": "e⁻ + P(O)H → PO + H⁻", "ωB97M-V": 2.05, "PBE0-D3(BJ)": 2.1, "r²SCAN-D4": 2.01, "B2GP-PLYP-D3(BJ)": 2.17, "CCSD(T)": 2.07}, {"member": "e⁻ + As(O)H → AsO + H⁻", "ωB97M-V": 1.72, "PBE0-D3(BJ)": 1.83, "r²SCAN-D4": 1.76, "B2GP-PLYP-D3(BJ)": 1.87, "CCSD(T)": 1.78}, {"member": "e⁻ + S(O)H → SO + H⁻", "ωB97M-V": 1.74, "PBE0-D3(BJ)": 1.85, "r²SCAN-D4": 1.73, "B2GP-PLYP-D3(BJ)": 1.83, "CCSD(T)": 1.73}]}, {"quantity": "the threshold at 0 K of dissociative ionisation, in eV", "methods_and_checks": ["A threshold is the least energy that an electron has to bring for the parts at rest, with no barrier or resonance calculated, and a negative one means that the step gives out energy. Single points in PySCF, in a triple-zeta basis with diffuse functions (quadruple zeta for CCSD(T)), on ωB97X-D3(BJ) structures, with a shared spin–orbit shift and, unless the value is vertical, zero-point energy. A member may never have been made. Each ion has the lowest form that any start reached. Other isomers weren't searched for, and may lie lower. The check that follows covers only the members that are marked as within it. On 16 measured thresholds of dissociative ionisation (of halomethanes, three hydrides and three carbonyls), ωB97M-V is off by a mean of 0.25 eV (2.1%), which passes the limit of 3% that was set beforehand, as do its trends."], "members": [{"member": "e⁻ + Ti(O)H → TiO⁺ + H + 2 e⁻", "ωB97M-V": 9.44, "PBE0-D3(BJ)": 9.34, "r²SCAN-D4": 9.4, "B2GP-PLYP-D3(BJ)": 9.23, "CCSD(T)": 9.39}, {"member": "e⁻ + Zr(O)H → ZrO⁺ + H + 2 e⁻", "ωB97M-V": 9.44, "PBE0-D3(BJ)": 9.47, "r²SCAN-D4": 9.58, "B2GP-PLYP-D3(BJ)": 9.46, "CCSD(T)": 9.57}, {"member": "e⁻ + Hf(O)H → HfO⁺ + H + 2 e⁻", "ωB97M-V": 10.15, "PBE0-D3(BJ)": 10.06, "r²SCAN-D4": 10.26, "B2GP-PLYP-D3(BJ)": 9.89, "CCSD(T)": 9.95}, {"member": "e⁻ + V(O)H → VO⁺ + H + 2 e⁻", "ωB97M-V": 9.8, "PBE0-D3(BJ)": 9.76, "r²SCAN-D4": 10.0, "B2GP-PLYP-D3(BJ)": 9.61, "CCSD(T)": 9.79}, {"member": "e⁻ + Nb(O)H → NbO⁺ + H + 2 e⁻", "ωB97M-V": 9.76, "PBE0-D3(BJ)": 9.84, "r²SCAN-D4": 10.14, "B2GP-PLYP-D3(BJ)": 9.77, "CCSD(T)": 9.89}, {"member": "e⁻ + Ta(O)H → TaO⁺ + H + 2 e⁻", "note": "The singlet of Ta(O)H lies too close to its triplet to be sure of its spin.", "ωB97M-V": 10.53, "PBE0-D3(BJ)": 10.46, "r²SCAN-D4": 10.52, "B2GP-PLYP-D3(BJ)": 10.28, "CCSD(T)": 10.36}, {"member": "e⁻ + Mo(O)H → MoO⁺ + H + 2 e⁻", "note": "The methods disagree on the spin of MoO⁺: the doublet is lower in ωB97M-V, by up to 0.10 eV. The relaxed MoO⁺ is taken as the quartet in every method.", "ωB97M-V": 10.53, "PBE0-D3(BJ)": 10.47, "r²SCAN-D4": 10.56, "B2GP-PLYP-D3(BJ)": 10.32, "CCSD(T)": 10.38}, {"member": "e⁻ + W(O)H → WO⁺ + H + 2 e⁻", "ωB97M-V": 10.74, "PBE0-D3(BJ)": 10.6, "r²SCAN-D4": 10.68, "B2GP-PLYP-D3(BJ)": 10.47, "CCSD(T)": 10.54}, {"member": "e⁻ + Re(O)H → ReO⁺ + H + 2 e⁻", "note": "The methods disagree on the spin of Re(O)H: the quintet is lower in PBE0-D3(BJ) and r²SCAN-D4, by up to 0.09 eV. The relaxed Re(O)H is taken as the triplet in every method. The methods disagree on the spin of ReO⁺: the triplet is lower in B2GP-PLYP-D3(BJ), by up to 0.37 eV. The relaxed ReO⁺ is taken as the quintet in every method. Its own record has more doubts.", "ωB97M-V": 11.87, "PBE0-D3(BJ)": 11.59, "r²SCAN-D4": 11.71, "B2GP-PLYP-D3(BJ)": 12.02, "CCSD(T)": 11.69}, {"member": "e⁻ + Ru(O)H → RuO⁺ + H + 2 e⁻", "note": "The methods disagree on the spin of RuO⁺: the quartet is lower in PBE0-D3(BJ) and r²SCAN-D4, by up to 0.39 eV. The relaxed RuO⁺ is taken as the doublet in every method. In the reference determinant of CCSD(T), RuO⁺ is a mixture of spins (⟨S²⟩ is 1.04, against 0.75 for a pure doublet), which makes CCSD(T) less sure.", "ωB97M-V": 11.12, "PBE0-D3(BJ)": 11.48, "r²SCAN-D4": 11.95, "B2GP-PLYP-D3(BJ)": 11.12, "CCSD(T)": 11.3}, {"member": "e⁻ + Co(O)H → CoO⁺ + H + 2 e⁻", "ωB97M-V": 11.12, "PBE0-D3(BJ)": 11.05, "r²SCAN-D4": 11.19, "B2GP-PLYP-D3(BJ)": 11.19, "CCSD(T)": 11.18}, {"member": "e⁻ + Rh(O)H → RhO⁺ + H + 2 e⁻", "ωB97M-V": 11.05, "PBE0-D3(BJ)": 11.18, "r²SCAN-D4": 11.54, "B2GP-PLYP-D3(BJ)": 11.16, "CCSD(T)": 11.24}, {"member": "e⁻ + Ir(O)H → IrO⁺ + H + 2 e⁻", "ωB97M-V": 12.33, "PBE0-D3(BJ)": 12.28, "r²SCAN-D4": 12.48, "B2GP-PLYP-D3(BJ)": 12.46, "CCSD(T)": 12.4}, {"member": "e⁻ + Ni(O)H → NiO⁺ + H + 2 e⁻", "note": "The methods disagree on the spin of Ni(O)H: the doublet is lower in r²SCAN-D4, by up to 0.20 eV. The relaxed Ni(O)H is taken as the quartet in every method.", "ωB97M-V": 11.25, "PBE0-D3(BJ)": 11.18, "r²SCAN-D4": 11.33, "B2GP-PLYP-D3(BJ)": 10.76, "CCSD(T)": 10.99}, {"member": "e⁻ + B(O)H → BO⁺ + H + 2 e⁻", "ωB97M-V": 17.82, "PBE0-D3(BJ)": 17.86, "r²SCAN-D4": 17.84, "B2GP-PLYP-D3(BJ)": 17.77, "CCSD(T)": 17.76}, {"member": "e⁻ + Ga(O)H → GaO⁺ + H + 2 e⁻", "note": "ωB97M-V is 0.38 eV from CCSD(T) for this value, so the main value is unsure.", "ωB97M-V": 12.74, "PBE0-D3(BJ)": 12.63, "r²SCAN-D4": 12.9, "B2GP-PLYP-D3(BJ)": 13.0, "CCSD(T)": 13.12}, {"member": "e⁻ + In(O)H → InO⁺ (as loosely held pieces) + H + 2 e⁻", "note": "InO⁺ has 1 stretched or broken In–O bond (2.92 Å). Without the long bond, its pieces are In (Hirshfeld charge +0.88) and O (Hirshfeld charge +0.12). So this value isn't comparable with an intact ion's.", "ωB97M-V": 11.28, "PBE0-D3(BJ)": 11.2, "r²SCAN-D4": 11.66, "B2GP-PLYP-D3(BJ)": 11.33, "CCSD(T)": 11.43}, {"member": "e⁻ + HCO → CO⁺ + H + 2 e⁻", "ωB97M-V": 14.83, "PBE0-D3(BJ)": 14.84, "r²SCAN-D4": 14.78, "B2GP-PLYP-D3(BJ)": 14.69, "CCSD(T)": 14.59}, {"member": "e⁻ + Si(O)H → SiO⁺ + H + 2 e⁻", "ωB97M-V": 12.31, "PBE0-D3(BJ)": 12.45, "r²SCAN-D4": 12.52, "B2GP-PLYP-D3(BJ)": 12.52, "CCSD(T)": 12.44}, {"member": "e⁻ + Ge(O)H → GeO⁺ + H + 2 e⁻", "ωB97M-V": 11.3, "PBE0-D3(BJ)": 11.44, "r²SCAN-D4": 11.73, "B2GP-PLYP-D3(BJ)": 11.4, "CCSD(T)": 11.63}, {"member": "e⁻ + Sn(O)H → SnO⁺ + H + 2 e⁻", "ωB97M-V": 10.27, "PBE0-D3(BJ)": 10.3, "r²SCAN-D4": 10.53, "B2GP-PLYP-D3(BJ)": 10.14, "CCSD(T)": 10.38}, {"member": "e⁻ + HNO → NO⁺ + H + 2 e⁻", "ωB97M-V": 11.33, "PBE0-D3(BJ)": 11.44, "r²SCAN-D4": 11.47, "B2GP-PLYP-D3(BJ)": 11.17, "CCSD(T)": 11.21}, {"member": "e⁻ + P(O)H → PO⁺ + H + 2 e⁻", "ωB97M-V": 11.11, "PBE0-D3(BJ)": 11.29, "r²SCAN-D4": 11.3, "B2GP-PLYP-D3(BJ)": 11.06, "CCSD(T)": 11.15}, {"member": "e⁻ + As(O)H → AsO⁺ + H + 2 e⁻", "ωB97M-V": 10.81, "PBE0-D3(BJ)": 10.9, "r²SCAN-D4": 10.94, "B2GP-PLYP-D3(BJ)": 10.64, "CCSD(T)": 10.77}, {"member": "e⁻ + S(O)H → SO⁺ + H + 2 e⁻", "ωB97M-V": 12.8, "PBE0-D3(BJ)": 12.97, "r²SCAN-D4": 12.99, "B2GP-PLYP-D3(BJ)": 12.65, "CCSD(T)": 12.71}], "agreement": {"margin": 0.05, "all methods": {"on_each_member's_sign": {"agree": 25, "disagree": 0}, "on_each_pair's_order": {"agree": 268, "disagree": 16, "too_close_to_tell": 16}}, "PBE0-D3(BJ) against ωB97M-V": {"on_each_member's_sign": {"agree": 25, "disagree": 0}, "on_each_pair's_order": {"agree": 279, "disagree": 5, "too_close_to_tell": 16}, "mean_difference": 0.014, "mean_absolute_difference_as_percent_of_the_mean_size": 0.9, "mean_absolute_difference_in_changes_between_members_as_percent_of_their_mean_size": 8.5}, "r²SCAN-D4 against ωB97M-V": {"on_each_member's_sign": {"agree": 25, "disagree": 0}, "on_each_pair's_order": {"agree": 274, "disagree": 9, "too_close_to_tell": 17}, "mean_difference": 0.171, "mean_absolute_difference_as_percent_of_the_mean_size": 1.7, "mean_absolute_difference_in_changes_between_members_as_percent_of_their_mean_size": 12.8}, "B2GP-PLYP-D3(BJ) against ωB97M-V": {"on_each_member's_sign": {"agree": 25, "disagree": 0}, "on_each_pair's_order": {"agree": 277, "disagree": 6, "too_close_to_tell": 17}, "mean_difference": -0.0648, "mean_absolute_difference_as_percent_of_the_mean_size": 1.3, "mean_absolute_difference_in_changes_between_members_as_percent_of_their_mean_size": 11.6}, "CCSD(T) against ωB97M-V": {"on_each_member's_sign": {"agree": 25, "disagree": 0}, "on_each_pair's_order": {"agree": 276, "disagree": 8, "too_close_to_tell": 16}, "mean_difference": 0.0052, "mean_absolute_difference_as_percent_of_the_mean_size": 1.3, "mean_absolute_difference_in_changes_between_members_as_percent_of_their_mean_size": 11.5}}}, {"quantity": "the threshold at 0 K of dissociative attachment, with the electron on what remains, in eV", "methods_and_checks": ["A threshold is the least energy that an electron has to bring for the parts at rest, with no barrier or resonance calculated, and a negative one means that the step gives out energy. Single points in PySCF, in a triple-zeta basis with diffuse functions (quadruple zeta for CCSD(T)), on ωB97X-D3(BJ) structures, with a shared spin–orbit shift and, unless the value is vertical, zero-point energy. A member may never have been made. Each ion has the lowest form that any start reached. Other isomers weren't searched for, and may lie lower. Thresholds of attachment aren't checked against measurements."], "members": [{"member": "e⁻ + Ti(O)H → TiO⁻ + H", "ωB97M-V": 1.44, "PBE0-D3(BJ)": 1.34, "r²SCAN-D4": 1.44, "B2GP-PLYP-D3(BJ)": 1.32, "CCSD(T)": 1.22}, {"member": "e⁻ + Zr(O)H → ZrO⁻ + H", "ωB97M-V": 1.64, "PBE0-D3(BJ)": 1.63, "r²SCAN-D4": 1.73, "B2GP-PLYP-D3(BJ)": 1.63, "CCSD(T)": 1.49}, {"member": "e⁻ + Hf(O)H → HfO⁻ + H", "ωB97M-V": 1.64, "PBE0-D3(BJ)": 1.62, "r²SCAN-D4": 1.68, "B2GP-PLYP-D3(BJ)": 1.66, "CCSD(T)": 1.5}, {"member": "e⁻ + V(O)H → VO⁻ + H", "note": "In the reference determinant of CCSD(T), VO⁻ is a mixture of spins (⟨S²⟩ is 2.18, against 2.00 for a pure triplet), which makes CCSD(T) and B2GP-PLYP-D3(BJ) less sure.", "ωB97M-V": 1.46, "PBE0-D3(BJ)": 1.37, "r²SCAN-D4": 1.54, "B2GP-PLYP-D3(BJ)": 1.43, "CCSD(T)": 1.31}, {"member": "e⁻ + Nb(O)H → NbO⁻ + H", "note": "In the reference determinant of B2GP-PLYP-D3(BJ), NbO⁻ is a mixture of spins (⟨S²⟩ is 2.24, against 2.00 for a pure triplet), which makes B2GP-PLYP-D3(BJ) less sure.", "ωB97M-V": 1.62, "PBE0-D3(BJ)": 1.65, "r²SCAN-D4": 1.8, "B2GP-PLYP-D3(BJ)": 1.63, "CCSD(T)": 1.44}, {"member": "e⁻ + Ta(O)H → TaO⁻ + H", "note": "The singlet of Ta(O)H lies too close to its triplet to be sure of its spin. Its own record has more doubts.", "ωB97M-V": 1.66, "PBE0-D3(BJ)": 1.71, "r²SCAN-D4": 1.88, "B2GP-PLYP-D3(BJ)": 1.73}, {"member": "e⁻ + Mo(O)H → MoO⁻ + H", "note": "The methods disagree on the spin of MoO⁻: the sextet is lower in PBE0-D3(BJ) and r²SCAN-D4, by up to 0.23 eV. The relaxed MoO⁻ is taken as the quartet in every method.", "ωB97M-V": 1.82, "PBE0-D3(BJ)": 1.91, "r²SCAN-D4": 2.0, "B2GP-PLYP-D3(BJ)": 1.88, "CCSD(T)": 1.73}, {"member": "e⁻ + W(O)H → WO⁻ + H", "ωB97M-V": 1.68, "PBE0-D3(BJ)": 1.81, "r²SCAN-D4": 1.93, "B2GP-PLYP-D3(BJ)": 1.75, "CCSD(T)": 1.64}, {"member": "e⁻ + Re(O)H → ReO⁻ + H", "note": "The methods disagree on the spin of Re(O)H: the quintet is lower in PBE0-D3(BJ) and r²SCAN-D4, by up to 0.09 eV. The relaxed Re(O)H is taken as the triplet in every method.", "ωB97M-V": 1.65, "PBE0-D3(BJ)": 1.68, "r²SCAN-D4": 1.88, "B2GP-PLYP-D3(BJ)": 1.78, "CCSD(T)": 1.66}, {"member": "e⁻ + Ru(O)H → RuO⁻ + H", "note": "In the reference determinant of B2GP-PLYP-D3(BJ), RuO⁻ is a mixture of spins (⟨S²⟩ is 4.10, against 3.75 for a pure quartet), which makes B2GP-PLYP-D3(BJ) less sure.", "ωB97M-V": 1.47, "PBE0-D3(BJ)": 1.5, "r²SCAN-D4": 1.55, "CCSD(T)": 1.33}, {"member": "e⁻ + Co(O)H → CoO⁻ + H", "note": "The triplet of CoO⁻ lies too close to its quintet to be sure of its spin.", "ωB97M-V": 0.91, "PBE0-D3(BJ)": 0.9, "r²SCAN-D4": 0.96, "B2GP-PLYP-D3(BJ)": 1.17, "CCSD(T)": 0.93}, {"member": "e⁻ + Rh(O)H → RhO⁻ + H", "note": "In the reference determinant of CCSD(T), RhO⁻ is a mixture of spins (⟨S²⟩ is 2.23, against 2.00 for a pure triplet), which makes CCSD(T) less sure.", "ωB97M-V": 1.25, "PBE0-D3(BJ)": 1.13, "r²SCAN-D4": 1.17, "B2GP-PLYP-D3(BJ)": 1.03, "CCSD(T)": 1.04}, {"member": "e⁻ + Ir(O)H → IrO⁻ + H", "ωB97M-V": 1.08, "PBE0-D3(BJ)": 1.03, "r²SCAN-D4": 1.11, "B2GP-PLYP-D3(BJ)": 0.98, "CCSD(T)": 0.94}, {"member": "e⁻ + Ni(O)H → NiO⁻ + H", "note": "The methods disagree on the spin of Ni(O)H: the doublet is lower in r²SCAN-D4, by up to 0.20 eV. The relaxed Ni(O)H is taken as the quartet in every method. ωB97M-V is 0.42 eV from CCSD(T) for this value, so the main value is unsure. Its own record has more doubts.", "ωB97M-V": 0.79, "PBE0-D3(BJ)": 0.63, "r²SCAN-D4": 0.57, "B2GP-PLYP-D3(BJ)": 0.42, "CCSD(T)": 0.37}, {"member": "e⁻ + B(O)H → BO⁻ + H", "ωB97M-V": 2.19, "PBE0-D3(BJ)": 2.22, "r²SCAN-D4": 2.25, "B2GP-PLYP-D3(BJ)": 2.27, "CCSD(T)": 2.21}, {"member": "e⁻ + Ga(O)H → GaO⁻ + H", "ωB97M-V": 0.42, "PBE0-D3(BJ)": 0.45, "r²SCAN-D4": 0.5, "B2GP-PLYP-D3(BJ)": 0.42, "CCSD(T)": 0.44}, {"member": "e⁻ + In(O)H → InO⁻ + H", "ωB97M-V": 0.27, "PBE0-D3(BJ)": 0.26, "r²SCAN-D4": 0.29, "B2GP-PLYP-D3(BJ)": 0.11, "CCSD(T)": 0.17}, {"member": "e⁻ + Si(O)H → SiO⁻ + H", "ωB97M-V": 0.82, "PBE0-D3(BJ)": 0.79, "r²SCAN-D4": 0.89, "B2GP-PLYP-D3(BJ)": 0.85, "CCSD(T)": 0.8}, {"member": "e⁻ + Ge(O)H → GeO⁻ + H", "ωB97M-V": 0.4, "PBE0-D3(BJ)": 0.39, "r²SCAN-D4": 0.46, "B2GP-PLYP-D3(BJ)": 0.23, "CCSD(T)": 0.38}, {"member": "e⁻ + Sn(O)H → SnO⁻ + H", "ωB97M-V": 0.18, "PBE0-D3(BJ)": 0.15, "r²SCAN-D4": 0.17, "B2GP-PLYP-D3(BJ)": -0.21, "CCSD(T)": -0.02}, {"member": "e⁻ + HNO → NO⁻ + H", "ωB97M-V": 1.88, "PBE0-D3(BJ)": 1.67, "r²SCAN-D4": 1.59, "B2GP-PLYP-D3(BJ)": 1.78, "CCSD(T)": 2.0}, {"member": "e⁻ + P(O)H → PO⁻ + H", "ωB97M-V": 1.76, "PBE0-D3(BJ)": 1.44, "r²SCAN-D4": 1.38, "B2GP-PLYP-D3(BJ)": 1.62, "CCSD(T)": 1.73}, {"member": "e⁻ + As(O)H → AsO⁻ + H", "ωB97M-V": 1.2, "PBE0-D3(BJ)": 1.0, "r²SCAN-D4": 0.96, "B2GP-PLYP-D3(BJ)": 1.14, "CCSD(T)": 1.26}, {"member": "e⁻ + S(O)H → SO⁻ + H", "ωB97M-V": 1.38, "PBE0-D3(BJ)": 1.38, "r²SCAN-D4": 1.42, "B2GP-PLYP-D3(BJ)": 1.32, "CCSD(T)": 1.37}]}]}